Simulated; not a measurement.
{"formula": "Pb3GeO5", "space_group": "P2_1", "property": "dielectric response", "method": {"name": "r²SCAN perturbation theory, at 0 K", "program": "dft", "known_error": "In our tests of r²SCAN on salts of Pb or Bi, without spin–orbit coupling, the static permittivity was typically 17% from the measured one and up to 68% (12 crystals), and no electronic permittivity under 10 was compared with a measurement."}, "notes": ["r²SCAN can greatly overstate the polar distortion of a salt of Pb or Bi, and the frequencies and the static permittivity may then be well off.", "The indices and the reflectance, at normal incidence, hold well below the gap and above the vibrations, and the polarisability is by Clausius and Mossotti's relation. A single permittivity is a mean over directions, and the single index and the reflectance follow from the mean electronic permittivity. The principal indices are listed lowest first, and the birefringence is their spread.", "Tensors have x along a and y in the plane of a and b, and a Born tensor is that of the atom at its site's listed position, with a row for each direction of the field. An element's sites are numbered in the structure's order.", "The listed frequencies are harmonic, at Γ and transverse, with each degenerate set given once. Stability away from Γ wasn't calculated.", "The static permittivity is for a cell that keeps its shape, so it leaves out any part from a piezoelectric strain.", "The remaining notes are on the crystal's structure and ground state.", "The gap in r²SCAN is typically 20 to 30% too narrow, by our tests.", "With spin–orbit coupling a gap in r²SCAN is usually too narrow, so it needn't be nearer the real one than the gap without."], "caution": "The crystal's structure or ground state is in some doubt; see the notes after the results.", "structure": {"cell": {"a": 5.314, "b": 10.552, "c": 5.543, "beta": 93.17}, "sites": [["Pb", "2a", 0.0058, 0, 0.019], ["Pb", "2a", 0.0146, 0.7332, 0.4953], ["Pb", "2a", 0.476, 0.2487, 0.0526], ["Ge", "2a", 0.4758, 0.0082, 0.5536], ["O", "2a", 0.1248, 0.6936, 0.8933], ["O", "2a", 0.2, 0.5434, 0.4029], ["O", "2a", 0.3332, 0.0691, 0.8109], ["O", "2a", 0.3296, 0.0904, 0.3058], ["O", "2a", 0.4265, 0.8446, 0.5323]], "relaxed_in": "r²SCAN", "starting_structure": "a measured one from the Crystallography Open Database"}, "values": {"static_permittivity": 19.1, "electronic_permittivity": 5.01, "ionic_permittivity": 14.1, "refractive_index": 2.24, "principal_refractive_indices": [2.177, 2.257, 2.279], "birefringence": 0.102, "reflectance_below_the_gap": 0.146, "electronic_polarisability_Å3_per_formula_unit": 21.2, "static_permittivity_tensor": [[21.4, 0, 5.5], [0, 12.4, 0], [5.5, 0, 23.4]], "electronic_permittivity_tensor": [[5.05, 0, 0.21], [0, 5.09, 0], [0.21, 0, 4.88]], "born_charges_e": [{"site": "Pb1", "mean": 2.97, "tensor": [[2.84, -0.21, 0.06], [0.03, 3.03, 0.24], [0.04, 0.48, 3.03]]}, {"site": "Pb2", "mean": 3.0, "tensor": [[3.1, 0.13, 0.12], [0.31, 2.87, -0.02], [0.15, 0.3, 3.02]]}, {"site": "Pb3", "mean": 2.98, "tensor": [[3.29, 0.56, 0.37], [0.18, 2.71, 0.37], [0.36, 0.23, 2.94]]}, {"site": "Ge", "mean": 3.64, "tensor": [[3.61, -0.46, 0.01], [-0.04, 3.77, -0.1], [0.13, -0.18, 3.53]]}, {"site": "O1", "mean": -2.71, "tensor": [[-2.98, -0.91, -0.36], [-0.92, -2.63, 0.45], [-0.36, 0.54, -2.53]]}, {"site": "O2", "mean": -2.43, "tensor": [[-2.81, 0.62, -0.37], [0.8, -2.27, -0.27], [-0.15, -0.48, -2.21]]}, {"site": "O3", "mean": -2.49, "tensor": [[-2.51, -0.12, 0.68], [-0.23, -2.24, -0.31], [0.58, -0.49, -2.72]]}, {"site": "O4", "mean": -2.53, "tensor": [[-2.4, 0, -0.23], [0.12, -2.3, 0.51], [-0.55, 0.56, -2.9]]}, {"site": "O5", "mean": -2.42, "tensor": [[-2.15, -0.34, -0.28], [-0.57, -2.94, 0.33], [-0.21, 0.18, -2.16]]}], "infrared_active_frequencies_cm-1": [31, 37, 48, 54, 55, 59, 71, 71, 77, 80, 84, 88, 92, 109, 111, 116, 122, 128, 144, 155, 159, 175, 184, 190, 191, 214, 228, 241, 252, 277, 290, 314, 331, 341, 345, 356, 367, 378, 380, 389, 417, 449, 514, 661, 663, 688, 690, 703, 738, 754, 759], "permittivity_that_each_adds": [0.07, 0.08, 0.43, 0.03, 0.06, 2.6, 0.01, 0.46, 0.01, 0.0, 0.01, 0.1, 0.85, 0.13, 0.45, 0.11, 1.47, 1.31, 0.14, 0.97, 0.1, 0.27, 0.3, 0.34, 0.12, 0.02, 0.03, 0.19, 0.35, 0.02, 0.17, 0.01, 0.34, 0.0, 0.49, 0.04, 0.26, 0.32, 0.1, 0.14, 0.23, 0.34, 0.05, 0.01, 0.22, 0.16, 0.02, 0.12, 0.0, 0.01, 0.01], "other_optical_frequencies_cm-1": [], "highest_polar_longitudinal_frequency_cm-1": 765}, "ground_state": {"method": "r²SCAN", "program": "dft", "energy_above_hull_meV_per_atom": 0, "magnetic_order": "none"}, "notes_on_the_results": {"notes": ["Of the 14.1 that the ions add to the mean permittivity, 2.60 comes from the vibration at 59 cm⁻¹ (kinetic energy 82% Pb and 14% O), 1.47 from that at 122 cm⁻¹ (58% Pb, 31% O and 11% Ge) and 1.31 from that at 128 cm⁻¹ (53% Pb, 31% O and 16% Ge). The lowest vibration that adds 0.1 or more is at 48 cm⁻¹ (95% Pb), and adds 0.43. The polar vibrations' mean frequency, weighted by what each adds and taken over inverse squares, is 94 cm⁻¹.", "The lowest optical vibration's kinetic energy is 82% Pb and 11% O, and the highest one's 99% O.", "The remaining notes are on the crystal's structure and ground state.", "Learned potentials relaxed some other structures of this formula and put them higher, and DFT didn't calculate them, so one may still be lower."]}, "run_times": {"this_property": ["r²SCAN DFPT Γ-point phonons, permittivity and Born charges with their ground state (18 atoms, 48 k-points, further k-points of its own for the field's response): 83 s on 16 vCPUs (AMD EPYC)."]}}